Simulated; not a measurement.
{"formula": "TmNiBi", "space_group": "F-43m", "property": "elastic stiffness", "method": {"name": "r²SCAN, from the stresses under strains of about 1% with the atoms relaxed, at 0 K", "program": "our DFT code", "known_error": "In our tests of r²SCAN on semiconductors and insulators without moments, the bulk modulus was typically 6% from the measured one (167 crystals), and the shear modulus 4%, mostly too high (57)."}, "notes": ["The constants are the independent ones, in Voigt's notation.", "The first three moduli are a polycrystal's, as Hill's means of Reuss's and Voigt's bounds, and they give the sound speeds and the Debye temperature. The hydrostatic bulk modulus is a single crystal's, in the limit of zero pressure. The minimum conductivity is Cahill's estimate of what vibrations alone would carry in the same solid fully disordered, at high temperature, and isn't the crystal's.", "An elastically stable crystal can still have unstable vibrations.", "With 4f held in the core, any softening from those electrons' order or their response to a strain is left out. In our tests on 19 such crystals of trivalent lanthanides, eight of them elements, the bulk modulus was typically 4% from the measured one.", "The values leave out spin–orbit coupling.", "The remaining notes are on the crystal's structure and ground state.", "Tm is calculated as trivalent, with its 4f electrons held in the core, so their moment and levels are left out. Its PAW file is pslibrary's, regenerated with an added f projector that was set by agreement with VASP.", "Tm's empty 4f level may really lie below the conduction band, and narrow the gap.", "Without spin–orbit coupling, the gap in r²SCAN of a compound of Pb, Bi or Po can be far wider than the real one, as it is in PbTe and Bi₂Te₃.", "The ground state's values with spin–orbit coupling are our DFT code's without it, plus the changes that VASP finds in r²SCAN, since our DFT code can't add it with our PAW files that hold 4f electrons in the core."], "caution": "The crystal's structure or ground state is in some doubt; see the notes after the results.", "values": {"bulk_modulus_GPa": 92.6, "shear_modulus_GPa": 58.4, "young_modulus_GPa": 145, "poisson_ratio": 0.24, "elastically_stable": true, "elastic_constants_GPa": {"C11": 188, "C12": 45.1, "C44": 51.1}, "density_g_per_cm3": 11.2, "hydrostatic_bulk_modulus_GPa": 92.6, "bulk_modulus_bounds_GPa": [92.6, 92.6], "shear_modulus_bounds_GPa": [57.6, 59.2], "universal_anisotropy_index": 0.13, "bulk_over_shear_modulus": 1.59, "young_moduli_along_x_y_z_GPa": [170, 170, 170], "linear_compressibilities_along_x_y_z_per_TPa": [3.6, 3.6, 3.6], "longitudinal_sound_speed_km_per_s": 3.9, "transverse_sound_speed_km_per_s": 2.28, "mean_sound_speed_km_per_s": 2.53, "debye_temperature_K": 271, "minimum_lattice_thermal_conductivity_W_per_m_K": 0.61}, "structure": {"cell": {"a": 6.37}, "sites": [["Tm", "4a", 0, 0, 0], ["Ni", "4c", 0.25, 0.25, 0.25], ["Bi", "4b", 0.5, 0.5, 0.5]], "relaxed_in": "r²SCAN", "starting_structure": "a calculated one from the Materials Project"}, "ground_state": {"method": "r²SCAN", "program": "our DFT code", "energy_above_hull_meV_per_atom": 0, "magnetic_order_without_4f_moments": "none"}, "notes_on_the_results": {"notes": ["The remaining notes are on the crystal's structure and ground state.", "The ground state's band edges weren't searched for again with spin–orbit coupling, so its gap with that may be too wide."]}, "run_times": {"this_property": ["Our DFT code, r²SCAN relaxation in a fixed cell for the elastic constants, 2 runs (3 atoms, 16×16×16 k-mesh, 3 steps): 35 to 44 s each on 16 vCPUs (AMD EPYC)."]}}